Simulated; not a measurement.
{"formula": "SrHfO3", "space_group": "I4/mcm", "property": "point defect", "of": {"defect": "interstitial O"}, "method": {"name": "HSE06 supercell at one k-point, with the atoms held where r²SCAN left them after a search in PBEsol, and corrected for its size", "program": "VASP 6.6.1, with our DFT code for the band gap and the permittivities, and pydefect 0.10.1 for the correction", "known_error": "This sort of defect wasn't checked systematically, but donors' levels deeper than 0.1 eV were 0.3 eV from measured ones on average, and anion vacancies' 0.5 eV."}, "notes": ["Charges from +4 to −2 were calculated, in a supercell of 60 atoms whose images lie 10.0 Å apart. There, at one mean-value k-point, away from Γ, VASP relaxed 22 defect structures with PBEsol, and then, with r²SCAN, the best at each charge that the defect held. A relaxation stops, often at its first step in the second functional, once it is predicted to gain under 4 meV more in the first or 8 meV in the second, and that gain is counted. One that runs out of steps may have up to 50 meV left. The size correction (after Kumagai and Oba) uses a static permittivity of 26 to 38 by axis.", "Each charge's spin was chosen in PBEsol, at a k-point that splits degenerate levels, so a higher one may be the true one. Only its likeliest places were calculated, so a lower one may have been missed. Only the nearest neighbours are listed, so longer bonds may be left out.", "The remaining notes are on the crystal's structure and ground state.", "A real form can lie above another if it is made at high pressure or temperature. DFT can also misrank two forms, as r²SCAN puts rutile above anatase, and hcp Co above bcc.", "The gap in r²SCAN is typically 20 to 30% too narrow, by our tests.", "With spin–orbit coupling a gap in r²SCAN is usually too narrow, so it needn't be nearer the real one than the gap without."], "caution": "Some of these results are doubtful; see the notes after them.", "values": {"host_band_gap_eV": 5.72, "stable_charges": [2, 1, 0, -2], "transition_levels": [{"charges": "+2/+1", "above_valence_band_eV": 0.39, "below_conduction_band_eV": 5.34}, {"charges": "+1/0", "above_valence_band_eV": 0.54, "below_conduction_band_eV": 5.18}, {"charges": "0/-2", "above_valence_band_eV": 2.59, "below_conduction_band_eV": 3.13}]}, "structure": {"cell": {"a": 5.742, "c": 8.295}, "sites": [["Sr", "4b", 0, 0.5, 0.25], ["Hf", "4c", 0, 0, 0], ["O", "4a", 0, 0, 0.25], ["O", "8h", 0.1958, 0.6958, 0]], "relaxed_in": "r²SCAN", "starting_structure": "a calculated one from the Materials Project"}, "ground_state": {"method": "r²SCAN", "program": "our DFT code", "energy_above_hull_meV_per_atom": 7, "magnetic_order": "none"}, "notes_on_the_results": {"notes": ["The perfect crystal gains by a distortion that a defect or a carrier set off in another calculation, so it is probably unstable at 0 K, and these numbers are for the undistorted form.", "VASP then ran HSE06 on five of the defect's structures and on the perfect cell, with the atoms held. Those are the states that were stable in r²SCAN or might become so, and the hybrid hasn't tested any other charge. The valence-band top is the perfect cell's highest level, moved by r²SCAN's step from its k-point to the true top, and the gap of 5.7 eV is HSE06's by our DFT code. These values leave out spin–orbit coupling, which narrows the ground state's gap by 0.12 eV.", "As the Fermi level rises through the gap, the defect's charge goes from +2 to +1, then 0, then −2. (+2/+1) lies 0.39 eV above the valence-band top and 5.34 eV below the conduction-band bottom. (+1/0) lies 0.54 eV above the valence-band top and 5.18 eV below the conduction-band bottom. (0/−2) lies 2.59 eV above the valence-band top and 3.13 eV below the conduction-band bottom. It takes more than one electron at once (negative U), and there the charge −1 lies 0.12 eV higher.", "Counting from the valence-band top, the study from r²SCAN's energies, in the same gap, has (+2/0) at 0.41 eV; (0/−2) at 2.48 eV.", "At a charge of −2, it has 2 Hf at 2.11 Å, 3 O at 2.33 to 2.56 Å and 2 Sr at 2.34 to 2.44 Å, and one O atom has moved 1.2 Å away from it. At a charge of 0, it has 1 O at 1.50 Å, and one O atom has moved 0.8 Å away from it. At a charge of +1, with one unpaired electron and 68% of the atoms' spin on three O, it has 1 O at 1.46 Å, and one O atom has moved 0.7 Å away from it. At a charge of +2, it has 2 O at 1.48 to 1.52 Å.", "At a charge of +2, HSE06 leaves a force of 1.3 eV/Å, net of any in the perfect cell, on an atom, so that state might gain up to some tenths of an eV by relaxing.", "The charge +1 is stable by only 0.08 eV, which is within this method's error, so it may not be stable at all. In the study in r²SCAN, the last hole at a charge of +1 is bound hardly more deeply, if at all, than one that traps itself in the perfect crystal, which gains 0.49 eV with its self-interaction avoided. So it may belong or pass to the host, and that charge may not be stable. HSE06 often makes so wide a gap too narrow, by a few tenths of an eV or, in the widest, by over 2 eV, so levels may lie further from one edge or both than is given, and one just inside the true gap may be missed.", "The remaining notes are on the crystal's structure and ground state.", "The crystal lies 7 meV per atom above another structure of this formula, one from the Materials Project in space group Pnma."]}, "run_times": {"this_property": ["Our DFT code, HSE06 single point with band energies (10 atoms, 75 k-points, bands at 2 k-points): 29 s on 16 vCPUs (AMD EPYC).", "Our DFT code, r²SCAN single point with band energies (10 atoms, 5×5×5 k-mesh, bands at 4 k-points): 9 s on 4 vCPUs (AMD EPYC).", "Our DFT code, r²SCAN DFPT Γ-point phonons, permittivity and Born charges with their ground state (10 atoms, 75 k-points, further k-points of its own for the field's response): 50 s on 4 vCPUs (Intel Xeon 6975P-C).", "pydefect, finite-size charge corrections, 26 runs: 2 to 4 s each on 4 vCPUs, summing to 63 s.", "Its runs, timed or not, include those on the perfect crystal, and the semilocal search for the defect's structures."]}}